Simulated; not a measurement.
{"formula": "FeCoGa2", "space_group": "I4/mmm", "property": "phonon-limited electrical resistivity", "method": {"name": "An attempt at harmonic phonons and their coupling to each spin's electrons by linear response in PBEsol, without spin–orbit coupling", "program": "dft", "known_error": "It leaves out magnons and disorder of the spins, and in our tests it gave 0.24 to 0.79 times the measured resistivities of seven magnets that are ordered at 300 K, and Fe's current a polarisation of 21%, against 77% measured in a film (arXiv:2412.20531)."}, "notes": ["It's in PBEsol since we don't run r²SCAN's linear response on magnets.", "The remaining notes are on the crystal's structure and ground state.", "r²SCAN puts the magnetic metals Cr, Fe and Co too low in energy beside many of their compounds, so one that has been made can seem unstable, most of all where that element is among its competing phases.", "r²SCAN can give a metal moments that are too large, or that the real one lacks, and can choose the wrong order."], "caution": "The crystal's structure or ground state is in some doubt; see the notes after the results.", "values": {"resistivity_300K_microohm_cm": null}, "structure": {"cell": {"a": 3.906, "c": 6.382}, "sites": [["Fe", "2a", 0, 0, 0], ["Co", "2b", 0, 0, 0.5], ["Ga", "4d", 0, 0.5, 0.25]], "relaxed_in": "r²SCAN", "starting_structure": "a calculated one from the Alexandria database"}, "ground_state": {"method": "r²SCAN", "program": "dft", "energy_above_hull_meV_per_atom": 103, "magnetic_order": "antiferromagnetic"}, "notes_on_the_results": {"notes": ["No value is given. PBEsol loses its moments, so the response would be of another state than the ground state's. Either state may be the real one.", "The remaining notes are on the crystal's structure and ground state.", "The crystal's relaxation began in space group Fm-3m with 4 atoms in the primitive cell, and didn't keep that symmetry.", "Another structure of this formula, one from the Materials Project in space group P4/mmm, lies 11 meV per atom below the crystal.", "Against the structure on which the magnetic orders were first compared, the lowest one's relaxation strains the crystal by up to 10.0%."]}, "run_times": {"this_property": ["PBEsol single point, 3 runs (8 atoms): from 8 s (96 k-points, spin-polarised) to 18 s (864 k-points, spin-polarised) on 4 vCPUs (Intel Xeon), summing to 38 s.", "PBEsol relaxation, 2 runs (8 atoms): 13 s (392 k-points, 4 steps) and 25 s (384 k-points, spin-polarised, 9 steps) on 4 vCPUs (Intel Xeon).", "Together these used 5.1 vCPU-minutes."]}}